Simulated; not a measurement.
{"formula": "In2AlSb3", "space_group": "I-4m2", "property": "point defect", "of": {"defect": "C on Sb's site", "site": ["Sb", "4f", 0, 0.5, 0.5762]}, "method": {"name": "r²SCAN+rVV10 supercell at one k-point, searched from several starting structures in PBEsol, corrected for its size, and set against HSE06's band edges", "program": "VASP 6.6.1, with our DFT code for the band edges and the permittivity, and pydefect 0.10.1 for the correction", "known_error": "Twenty-four acceptors' levels were 0.26 eV from measured ones on average, and mostly too deep; formation energies were 0.5 eV off for Schottky and Frenkel pairs, nearly all in halides, and a like calculation of neutral oxygen vacancies was 0.8 eV off."}, "notes": ["Charges from +1 to −1 were calculated, in a supercell of 54 atoms whose images lie 13.6 Å apart. There, at one mean-value k-point, away from Γ, VASP relaxed seven defect structures with PBEsol, and then, with r²SCAN+rVV10, the best at each charge that the defect held. A relaxation stops, often at its first step in the second functional, once it is predicted to gain under 4 meV more in the first or 8 meV in the second, and that gain is counted. One that runs out of steps may have up to 50 meV left. The size correction (after Kumagai and Oba) uses a static permittivity of 14.4 to 14.7 by axis. Of two sites it is on the one that is lowest at a charge of −1, by 0.56 eV in PBEsol. Its other charges were started only there, and on another site its levels may differ.", "Only the nearest neighbours are listed, so longer bonds may be left out.", "The remaining notes are on the crystal's structure and ground state.", "Without spin–orbit coupling, a narrow gap in r²SCAN+rVV10 of a compound of Sb, Te, Hg or Tl can be too wide as well as too narrow.", "With spin–orbit coupling a gap in r²SCAN+rVV10 is usually too narrow, so it needn't be nearer the real one than the gap without."], "values": {"host_band_gap_eV": 0.94, "stable_charges": [0, -1], "transition_levels": [{"charges": "0/-1", "above_valence_band_eV": 0.02, "below_conduction_band_eV": 0.91, "kind": "shallow acceptor"}], "formation_energy_with_fermi_level_at_valence_band_top_eV": {"0": 2.99, "-1": 3.01}, "formation_energy_with_fermi_level_in_mid_gap_eV": 2.54, "growth_for_these_energies": {"favours_the_defect": "most", "chemical_potentials_from_elements_at_0_K_eV": {"C": 0.0, "Sb": -0.09}, "in_equilibrium_with": ["the phases into which the crystal would decompose, in its place", "elemental C", "solid InSb from the Materials Project", "solid Al₄C₃ from the Materials Project"]}}, "structure": {"cell": {"a": 4.519, "c": 19.214}, "sites": [["In", "4e", 0, 0, 0.3365], ["Al", "2a", 0, 0, 0], ["Sb", "2c", 0, 0.5, 0.25], ["Sb", "4f", 0, 0.5, 0.5762]], "relaxed_in": "r²SCAN+rVV10", "starting_structure": "a calculated one, made by putting other elements into a structure from the Materials Project or the Crystallography Open Database and relaxing it with the learned potential PET-OMat"}, "ground_state": {"method": "r²SCAN+rVV10", "program": "our DFT code", "energy_above_hull_meV_per_atom": 8, "magnetic_order": "none"}, "notes_on_the_results": {"notes": ["Aligned by the mean electrostatic potential, HSE06's valence-band top lies 0.15 eV below r²SCAN+rVV10's, and its conduction-band bottom 0.10 eV above r²SCAN+rVV10's, whose gap is 0.69 eV with the supercell's settings. These values leave out spin–orbit coupling, which narrows the ground state's gap by 0.21 eV. Unless it is said below, a deep level stays put while those edges move, so its depth changes by that edge's shift.", "The level (0/−1) is shallow: no deeper state of its hole was found by a search that began in PBEsol, and a hydrogen-like model with a calculated band mass of 0.37 free-electron masses binds it by roughly 0.023 eV.", "At a charge of −1, it has 2 Al at 2.04 Å and 2 In at 2.32 Å, where Sb had 2 Al at 2.69 Å and 2 In at 2.81 Å.", "These energies put the crystal 8 meV per atom above its competing phases of other formulas, which is within the functional's error, so it is taken as level with them, which narrows the chemical potentials' range or fixes them."]}, "run_times": {"this_property": ["Our DFT code, r²SCAN single point, 2 runs (6 atoms): 7 s (75 k-points) and 12 s (243 k-points) on 4 vCPUs (AMD EPYC).", "Our DFT code, r²SCAN single point with band energies, 3 runs (6 atoms, 147 k-points): from 7 s (bands at 4 k-points) to 18 s (bands at 65 k-points) on 4 vCPUs (AMD EPYC), summing to 33 s.", "Our DFT code, HSE06 single point (6 atoms, 72 k-points): 26 s on 16 vCPUs (AMD EPYC).", "Our DFT code, r²SCAN DFPT Γ-point phonons, permittivity and Born charges with their ground state (6 atoms, 243 k-points, further k-points of its own for the field's response): 49 s on 16 vCPUs (AMD EPYC).", "pydefect, finite-size charge corrections, 6 runs: 2 to 3 s each on 4 vCPUs, summing to 14 s.", "Its runs, timed or not, include those on the perfect crystal, and any on an element, but not those behind its hull of competing phases."]}}